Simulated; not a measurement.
{"formula": "Sc2Ru5B4", "space_group": "Pbam", "property": "plasma frequency and Fermi velocity", "method": {"name": "r²SCAN", "program": "The DFT code and BoltzTraP2 26.3.1", "known_error": "In our tests on 28 metals, its plasma frequencies missed the measured ones by 13% in the median and were mostly too high, most of all in the magnets Fe and FeSn, at 1.7 and 2.6 times the measured."}, "notes": ["BoltzTraP2 interpolated the bands from 2464 irreducible k-points. The sums over the Fermi surface are at 300 K, without spin–orbit coupling. The plasma frequency is Drude's, unscreened. All electrons are taken to have one mean free path λ, which isn't calculated. Correlations that make electrons heavier are left out."], "structure": {"cell": {"a": 8.483, "b": 10.012, "c": 2.988}, "sites": [["Sc", "4g", 0.1572, 0.1808, 0], ["Ru", "2b", 0, 0, 0.5], ["Ru", "4h", 0.096, 0.7378, 0.5], ["Ru", "4h", 0.1605, 0.452, 0.5], ["B", "4g", 0.0356, 0.5887, 0], ["B", "4g", 0.1477, 0.8984, 0]], "relaxed_in": "r²SCAN", "starting_structure": "a calculated one from the Materials Project"}, "values": {"plasma_frequency_eV": 2.2, "rms_fermi_velocity_1e5_m_per_s": 2.94, "resistivity_times_mean_free_path_1e-16_ohm_m2": 32.3, "lowest_plasma_frequency_eV": 1.38, "highest_plasma_frequency_eV": 2.8, "resistivity_times_mean_free_path_along_best_axis_1e-16_ohm_m2": 22.3, "resistivity_times_mean_free_path_along_worst_axis_1e-16_ohm_m2": 74.0}, "ground_state": {"method": "r²SCAN", "program": "dft", "energy_above_hull_meV_per_atom": 0, "magnetic_order": "none"}, "notes_on_the_results": {"notes": ["The plasma frequency is 2.80 eV along b, 2.17 along c and 1.38 along a, with a root mean square of 2.20. On their own k-mesh, these sums have 0.25 states per eV and atom at the Fermi level.", "The resistivity times λ is 22.3 × 10⁻¹⁶ Ω m² along b, 29.0 along c and 74.0 along a, with a harmonic mean of 32.3."]}, "run_times": {"this_property": ["r²SCAN single point with band energies, 12 runs (22 atoms, 180 k-points): from 12 s (bands at 66 k-points) to 58 s (bands at 822 k-points) on 16 vCPUs (AMD EPYC), summing to 7.0 min.", "BoltzTraP2, band interpolation and Boltzmann transport, 5 runs (22 atoms): from 3 s (7 bands, 66 irreducible k-points) to 44 s (8 bands, 2,464 irreducible k-points) on 4 vCPUs (AMD EPYC), summing to 62 s.", "Together these used 1.9 vCPU-hours."]}}